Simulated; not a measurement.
{"formula": "WPdPt4", "space_group": "Pmmm", "property": "plasma frequency and Fermi velocity", "method": {"name": "r²SCAN", "program": "The DFT code and BoltzTraP2 26.3.1", "known_error": "In our tests on 28 metals, its plasma frequencies missed the measured ones by 13% in the median and were mostly too high, most of all in the magnets Fe and FeSn, at 1.7 and 2.6 times the measured."}, "notes": ["BoltzTraP2 interpolated the bands from 2448 irreducible k-points. The sums over the Fermi surface are at 300 K, without spin–orbit coupling. The plasma frequency is Drude's, unscreened. All electrons are taken to have one mean free path λ, which isn't calculated. Correlations that make electrons heavier are left out."], "structure": {"cell": {"a": 2.762, "b": 3.982, "c": 8.292}, "sites": [["W", "1a", 0, 0, 0], ["Pd", "1h", 0.5, 0.5, 0.5], ["Pt", "2q", 0, 0, 0.3276], ["Pt", "2t", 0.5, 0.5, 0.1616]], "relaxed_in": "r²SCAN", "starting_structure": "a calculated one from the Alexandria database"}, "values": {"plasma_frequency_eV": 5.35, "rms_fermi_velocity_1e5_m_per_s": 4.94, "resistivity_times_mean_free_path_1e-16_ohm_m2": 9.25, "lowest_plasma_frequency_eV": 3.25, "highest_plasma_frequency_eV": 7.4, "resistivity_times_mean_free_path_along_best_axis_1e-16_ohm_m2": 5.09, "resistivity_times_mean_free_path_along_worst_axis_1e-16_ohm_m2": 22.6}, "ground_state": {"method": "r²SCAN", "program": "dft", "energy_above_hull_meV_per_atom": 26, "magnetic_order": "none"}, "notes_on_the_results": {"notes": ["The plasma frequency is 7.40 eV along a, 4.53 along b and 3.25 along c, with a root mean square of 5.35. On their own k-mesh, these sums have 0.68 states per eV and atom at the Fermi level.", "The resistivity times λ is 5.09 × 10⁻¹⁶ Ω m² along a, 12.0 along b and 22.6 along c, with a harmonic mean of 9.25."]}, "run_times": {"this_property": ["r²SCAN single point with band energies, 4 runs (6 atoms, 480 k-points): from 39 s (bands at 153 k-points) to 61 s (bands at 320 k-points) on 4 vCPUs (Intel Xeon), summing to 3.6 min.", "r²SCAN single point with band energies, 4 runs (6 atoms, 480 k-points): from 10 s (bands at 378 k-points) to 24 s (bands at 1,224 k-points) on 16 vCPUs (Intel Xeon), summing to 67 s.", "BoltzTraP2, band interpolation and Boltzmann transport, 4 runs (6 atoms, 10 bands): from 7 s (153 irreducible k-points) to 40 s (2,448 irreducible k-points) on 4 vCPUs (AMD EPYC), summing to 66 s.", "Together these used 37 vCPU-minutes."]}}